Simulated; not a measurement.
{"series": "MoBr4* + SiH3* → MoBr3* + SiH3Br*, on the clean faces of conductors", "what_changes": "the face", "about": "These values are gathered from the members' own records, and the series may have further members that aren't given here. A pair of members is compared in the methods that have both. The methods disagree on it if two put it in opposite orders, each by more than any stated margin, and it's otherwise too close to tell if one is within that margin. Signs are counted likewise. A percentage is null where the mean size is within the margin. Agreement between methods doesn't show that they're right.", "quantities": [{"quantity": "the reaction's energy, in eV", "methods_and_checks": ["Plane-wave PAW DFT. rev-vdW-DF2 made the structures and vibrations, from starts that learned potentials proposed, and r²SCAN+rVV10, optB88-vdW and RPBE are single points on those structures. optB88-vdW is close kin to rev-vdW-DF2, so their agreement shows little, and RPBE has no dispersion, so it binds large fragments too weakly. A star marks what is adsorbed. Each fragment is alone in its cell on a clean face, where a film that grows is crowded and rough. Energies are electronic, with no zero-point energy unless they say so. Against 9 binding energies of H, O and small molecules on Ru, Rh and Ir, derived from measurements, the mean absolute error was 0.33 eV (29% of the mean size) in rev-vdW-DF2, 0.49 (43%) in r²SCAN+rVV10, 0.33 (29%) in optB88-vdW and 0.29 (25%) in RPBE. In rev-vdW-DF2, all of them were too strong. RPBE's error is mostly that of NH₃ and two alkanes, which it binds too weakly or not at all. In rev-vdW-DF2, 7 differences between them of over 0.2 eV (0.61 on average) were 25% off, and 100% had the right sign. So rev-vdW-DF2 missed our pass mark (0.2 eV and 25%, with differences under 50% off and 85% right in sign). Trends between faces are barely tested. No measured case had a halogen, a precursor or a large ligand, or was on Mo or a compound. In all 26 whole reactions that were checked against tabulated enthalpies (of metal halides, carbonyls and RuO₄), all four methods put the way from the gaseous precursor to the film too far uphill, by a mean 1.6 to 1.9 eV a molecule (47% to 57% of the mean size). Their spread doesn't show this error, and how it's shared among the steps is unknown."], "members": [{"member": "Mo₃Si(110)", "rev-vdW-DF2": -0.51, "r²SCAN+rVV10": -0.51, "optB88-vdW": -0.49, "RPBE": -0.58}, {"member": "Mo₅Si₃(110)", "rev-vdW-DF2": -1.19, "r²SCAN+rVV10": -1.31, "optB88-vdW": -1.01, "RPBE": -1.08}, {"member": "hexagonal MoSi₂(10-11)", "note": "SiH3Br* is taken as it lands from the gas, with no full bond from its Si to the slab. A form with one may be much lower, and may be the one in which it lands on another face. MoBr4* moves an atom of the slab by 1.02 Å, so it doesn't simply lie on the face as that was cut. MoBr3* moves an atom of the slab by 1.16 Å, so it doesn't simply lie on the face as that was cut.", "rev-vdW-DF2": 0.57, "r²SCAN+rVV10": 0.76, "optB88-vdW": 0.35, "RPBE": 0.13}, {"member": "tetragonal MoSi₂(110)", "rev-vdW-DF2": 0.49, "r²SCAN+rVV10": 0.67, "optB88-vdW": 0.48, "RPBE": 0.36}, {"member": "tetragonal MoSi₂(112)", "note": "SiH3Br* is taken as it lands from the gas, with no full bond from its Si to the slab. A form with one may be much lower, and may be the one in which it lands on another face.", "rev-vdW-DF2": -0.82, "r²SCAN+rVV10": -0.73, "optB88-vdW": -0.69, "RPBE": -0.94}], "agreement": {"margin": 0.05, "all methods but RPBE": {"on_each_member's_sign": {"agree": 5, "disagree": 0}, "on_each_pair's_order": {"agree": 9, "disagree": 1}}, "all methods": {"on_each_member's_sign": {"agree": 5, "disagree": 0}, "on_each_pair's_order": {"agree": 9, "disagree": 1}}, "r²SCAN+rVV10 against rev-vdW-DF2": {"on_each_member's_sign": {"agree": 5, "disagree": 0}, "on_each_pair's_order": {"agree": 10, "disagree": 0}, "mean_difference": 0.068, "mean_absolute_difference_as_percent_of_the_mean_size": 16.2, "mean_absolute_difference_in_changes_between_members_as_percent_of_their_mean_size": 16.6}, "optB88-vdW against rev-vdW-DF2": {"on_each_member's_sign": {"agree": 5, "disagree": 0}, "on_each_pair's_order": {"agree": 9, "disagree": 1}, "mean_difference": 0.02, "mean_absolute_difference_as_percent_of_the_mean_size": 15.6, "mean_absolute_difference_in_changes_between_members_as_percent_of_their_mean_size": 19.5}, "RPBE against rev-vdW-DF2": {"on_each_member's_sign": {"agree": 5, "disagree": 0}, "on_each_pair's_order": {"agree": 9, "disagree": 1}, "mean_difference": -0.13, "mean_absolute_difference_as_percent_of_the_mean_size": 24.3, "mean_absolute_difference_in_changes_between_members_as_percent_of_their_mean_size": 24.0}}}, {"quantity": "the barrier, as the rise from the reactants to the highest of them, the top and the products, in eV", "methods_and_checks": ["Plane-wave PAW DFT. rev-vdW-DF2 made the structures and vibrations, from starts that learned potentials proposed, and r²SCAN+rVV10, optB88-vdW and RPBE are single points on those structures. optB88-vdW is close kin to rev-vdW-DF2, so their agreement shows little, and RPBE has no dispersion, so it binds large fragments too weakly. A star marks what is adsorbed. Each fragment is alone in its cell on a clean face, where a film that grows is crowded and rough. Energies are electronic, with no zero-point energy unless they say so. Against 15 barriers of small molecules on Ru, Rh, Ir and NiAl, derived from measurements (three are those of functionals that match molecular beams, one of them RPBE), the mean absolute error was 0.41 eV (46% of the mean size) in rev-vdW-DF2, 0.50 (55%) in r²SCAN+rVV10, 0.35 (39%) in optB88-vdW and 0.16 (18%) in RPBE. On average rev-vdW-DF2 put the 7 from the gas 0.56 eV (77%) too low, the 5 splittings on the surface 0.29 eV (31%) too low and the 3 recombinations 0.28 eV (22%) too high. In rev-vdW-DF2, 29 differences between them of over 0.2 eV (0.87 on average) were 58% off, and 86% had the right sign. So rev-vdW-DF2 missed our pass mark (0.2 eV and 25%, with differences under 50% off and 85% right in sign). RPBE met it. Trends between faces are barely tested. No measured case had a halogen, a precursor or a large ligand, or was on Mo or a silicide. In all 26 whole reactions that were checked against tabulated enthalpies (of metal halides, carbonyls and RuO₄), all four methods put the way from the gaseous precursor to the film too far uphill, by a mean 1.6 to 1.9 eV a molecule (47% to 57% of the mean size). Their spread doesn't show this error, and how it's shared among the steps is unknown."], "members": [{"member": "Mo₃Si(110)", "note": "On the lowest proposed path DFT couldn't converge this step's saddle, so the barrier is only an estimate, which may be too high or too low.", "r²SCAN+rVV10": 1.02, "optB88-vdW": 0.92, "RPBE": 0.79}, {"member": "Mo₅Si₃(110)", "rev-vdW-DF2": 1.22, "r²SCAN+rVV10": 1.2, "optB88-vdW": 1.26, "RPBE": 1.28}, {"member": "hexagonal MoSi₂(10-11)", "note": "On the lowest proposed path DFT couldn't converge this step's saddle, so the barrier is only an estimate, which may be too high or too low. Further bonds part past its top. SiH3Br* is taken as it lands from the gas, with no full bond from its Si to the slab. A form with one may be much lower, and may be the one in which it lands on another face. MoBr4* moves an atom of the slab by 1.02 Å, so it doesn't simply lie on the face as that was cut. MoBr3* moves an atom of the slab by 1.16 Å, so it doesn't simply lie on the face as that was cut. ", "rev-vdW-DF2": 0.78, "r²SCAN+rVV10": 0.84, "optB88-vdW": 0.7, "RPBE": 0.45}, {"member": "tetragonal MoSi₂(110)", "rev-vdW-DF2": 0.7, "r²SCAN+rVV10": 0.67, "optB88-vdW": 0.68, "RPBE": 0.7}, {"member": "tetragonal MoSi₂(112)", "note": "On the lowest proposed path DFT couldn't converge this step's saddle, so the barrier is only an estimate, which may be too high or too low. SiH3Br* is taken as it lands from the gas, with no full bond from its Si to the slab. A form with one may be much lower, and may be the one in which it lands on another face.", "r²SCAN+rVV10": 0.32, "optB88-vdW": 0.47, "RPBE": 0.52}]}]}